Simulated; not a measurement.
{"formula": "Ag2VO2(PO4)", "space_group": "C2/m", "property": "point defect", "of": {"defect": "O vacancy", "site": ["O", "4i", 0.2979, 0, 0.2153]}, "method": {"name": "r²SCAN supercell at one k-point, searched from several starting structures in PBEsol, corrected for its size, and set against HSE06's band edges", "program": "VASP 6.6.1, with our DFT code for the band edges and the permittivity, and pydefect 0.10.1 for the correction", "known_error": "Seven anion vacancies' levels were 0.6 eV from measured ones on average; formation energies were 0.5 eV off for Schottky and Frenkel pairs, nearly all in halides, and a like calculation of neutral oxygen vacancies was 0.8 eV off."}, "notes": ["The remaining notes are on the crystal's structure and ground state.", "r²SCAN puts Cu's and Ag's filled d levels too high, so such a compound's gap is typically 0.8 to 1.5 eV too narrow, and can close."], "caution": "Some of these results are doubtful; see the notes after them.", "structure": {"cell": {"a": 12.331, "b": 6.251, "c": 6.332, "beta": 90.43}, "sites": [["Ag", "8j", 0.1184, 0.2443, 0.1167], ["V", "4i", 0.3838, 0, 0.4111], ["P", "4i", 0.1523, 0, 0.6488], ["O", "4i", 0.0945, 0, 0.8614], ["O", "4i", 0.2769, 0, 0.678], ["O", "4i", 0.2979, 0, 0.2153], ["O", "4i", 0.4934, 0, 0.7062], ["O", "8j", 0.1186, 0.1983, 0.519]], "relaxed_in": "r²SCAN", "starting_structure": "a measured one from the Crystallography Open Database"}, "values": {"stable_charges": null, "transition_levels": null, "formation_energy_with_fermi_level_at_valence_band_top_eV": null, "formation_energy_with_fermi_level_in_mid_gap_eV": null}, "ground_state": {"method": "r²SCAN", "program": "our DFT code", "energy_above_hull_meV_per_atom": 0, "magnetic_order": "none"}, "notes_on_the_results": {"notes": ["Charges from +2 to 0 were calculated, in a supercell of 120 atoms whose images lie 12.3 Å apart. There, at one mean-value k-point, away from Γ, VASP relaxed seven defect structures with PBEsol, and then, with r²SCAN, the best at each charge that the defect held. A relaxation stops, often at its first step in the second functional, once it is predicted to gain under 4 meV more in the first or 8 meV in the second, and that gain is counted. One that runs out of steps may have up to 50 meV left. The size correction (after Kumagai and Oba) uses a static permittivity taken as 9 to 28 by axis. In our DFT code's perturbation theory with r²SCAN a polar vibration is too near zero in frequency to fix the permittivity, and that vibration is taken as real and very soft. Of two sites it is on the one that is lowest at a charge of +2, by 0.31 eV in PBEsol. Its other charges were started only there, and on another site its levels may differ. Of the five sites that O has, only three were calculated.", "The band edges are HSE06's, by our DFT code, 3.3 eV apart. Aligned by the mean electrostatic potential, HSE06's valence-band top lies 0.82 eV below r²SCAN's, and its conduction-band bottom 0.50 eV above r²SCAN's, whose gap is 1.94 eV with the supercell's settings. Unless it is said below, a deep level stays put while those edges move, so its depth changes by that edge's shift.", "The defect's levels aren't settled, since the perfect crystal itself gains by the distortion that the defect sets off.", "What follows is what came out all the same, and none of it is settled. Started from the distortion around one of the defect's states, the perfect supercell falls by 0.29 eV in PBEsol, and each state's energy may hold a gain of that kind. As the Fermi level rises through the gap, the defect's charge goes from +2 to +1, then 0. (+2/+1) lies 1.43 eV above the valence-band top and 1.84 eV below the conduction-band bottom. (+1/0) isn't settled: at a charge of 0, a further electron may well be held like the one before it, but this method can't show by how much. It isn't known whether the defect can turn negative.", "At a charge of +2, its nearest V (at first 1.62 Å away) moves about 0.65 Å outwards. At a charge of +1, with one unpaired electron and 69% of the atoms' spin on one V, its nearest V (at first 1.62 Å away) moves about 0.65 Å outwards.", "Formation energy, not settled: 1.18 eV with the Fermi level in mid-gap (−1.88 eV at the valence-band top and 2.65 eV or less at the conduction-band bottom), under the conditions of growth that favour the defect most, with a chemical potential, counted from the element at 0 K, of −1.15 eV for O, in equilibrium with elemental Ag and solid VO(PO₄) from the Materials Project. Under the conditions that favour it least, it costs 0.05 eV more. Where the energy is below zero, the defect would form until it had moved the Fermi level.", "At a charge of +2 the defect can capture an electron from the conduction-band bottom, which frees 1.84 eV. Its luminescence isn't settled, since its levels aren't, so these numbers are only for information. The atoms then move, by 3.9 amu^½ Å in mass-weighted distance, and give 0.57 eV to phonons, so the emission peaks at 1.27 eV. Of that relaxation, 0.18 eV is the correction for the cell's size, mostly for the ions' polarisation beyond it. The motion and its forces are only those within the cell. By the forces that set off that motion, the phonons' mean energy is 86 meV, and so the Huang–Rhys factor is 6.7. That makes the band 0.52 eV wide at half its height in the cold, and 0.54 eV at 300 K. The two states' parabolas cross 0.70 eV up, which is the classical barrier to capture without light. Any error in HSE06's gap passes into these energies.", "It didn't settle on every site, so a lower one may have been missed.", "These further numbers aren't settled. By r²SCAN's own states, at +2, +1 and 0, (+1/0) lies 0.68 eV inside the conduction band. A carrier in a wide orbital is counted from its band edge there, and moves with it from r²SCAN to HSE06. The energy of so spread an electron depends on the cell. At its one k-point, the perfect crystal's lowest empty level lies 0.00 eV above the conduction-band bottom."]}, "run_times": {"this_property": ["Our DFT code, r²SCAN single point (20 atoms, 36 k-points): 14 s on 4 vCPUs (AMD EPYC).", "Our DFT code, HSE06 single point with band energies (20 atoms, 36 k-points, bands at 4 k-points): 1.9 min on 16 vCPUs (AMD EPYC).", "Our DFT code, r²SCAN single point with band energies (20 atoms, 90 k-points, bands at 4 k-points): 21 s on 4 vCPUs (AMD EPYC).", "Our DFT code, r²SCAN DFPT Γ-point phonons, permittivity and Born charges with their ground state (20 atoms, 72 k-points, further k-points of its own for the field's response): 73 s on 16 vCPUs (AMD EPYC).", "Our DFT code, r²SCAN DFPT Γ-point phonons with their ground state (20 atoms, 240 k-points): 2.1 min on 16 vCPUs (AMD EPYC).", "pydefect, finite-size charge corrections, 10 runs: 2 to 3 s each on 4 vCPUs, summing to 21 s.", "Its runs, timed or not, include those on the perfect crystal, and any on an element, but not those behind its hull of competing phases."]}}